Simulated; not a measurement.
{"formula": "CaAl2Br8", "space_group": "C2/m", "property": "refractive index and optical absorption", "method": {"name": "r²SCAN+rVV10 by independent particles, moved to HSE06's gap, without excitons, local fields, phonons or spin–orbit coupling", "program": "dft", "known_error": "In our tests on 54 crystals with direct gaps over 1.2 eV, it missed the refractive index measured below the gap by 3% on average, while Abbe numbers were about a quarter too high, and absorption near the edge was often only half the measured."}, "notes": ["Local fields would lower the index and the absorption most for light polarised perpendicular to its chains.", "The onsets rest on HSE06's gap, which is too narrow in such halides, and leave out excitons, which lower a real edge and so take back part of that error. In our tests on five, that gap lay from 1.5 eV under the measured edge of absorption to 0.3 above it.", "The remaining notes are on the crystal's structure and ground state.", "The gap of a halide in r²SCAN+rVV10 is typically 25 to 35% too narrow, by our tests."], "caution": "Some of these results are doubtful; see the notes after them.", "structure": {"cell": {"a": 13.671, "b": 8.131, "c": 6.539, "beta": 95.88}, "sites": [["Ca", "2a", 0, 0, 0], ["Al", "4i", 0.1842, 0, 0.635], ["Br", "4i", 0.1791, 0, 0.2781], ["Br", "4i", 0.3445, 0, 0.7628], ["Br", "8j", 0.0972, 0.2257, 0.744]], "relaxed_in": "r²SCAN+rVV10", "starting_structure": "a calculated one from the Open Quantum Materials Database"}, "values": {"refractive_index_at_long_wavelengths": 1.76, "electronic_permittivity": 3.08, "refractive_index_at_589_nm": 1.79, "refractive_index_at_589_nm_by_polarisation": {"along b": 1.76, "at 34° from c": 1.79, "at 28° from a": 1.8}, "birefringence_at_long_wavelengths": 0.038, "birefringence_at_589_nm": 0.04, "abbe_number": 36, "onset_of_direct_absorption_at_1_per_μm_eV": 5.45, "onset_above_band_gap_eV": 0.22, "onset_of_direct_absorption_at_10_per_μm_eV": 6.21, "direct_absorption_at_589_nm_per_μm": 0, "efficiency_of_an_ideal_solar_cell_0.5_μm_thick_by_direct_absorption_percent": 0.0}, "ground_state": {"method": "r²SCAN+rVV10", "program": "dft", "energy_above_hull_meV_per_atom": 0, "magnetic_order": "none"}, "notes_on_the_results": {"notes": ["Every transition is moved up by 0.66 eV, which makes the least direct gap 5.23 eV, as in HSE06. That is also its band gap.", "The transition across r²SCAN+rVV10's least direct gap, at Γ, is forbidden or nearly so: its Kane energy 2|p|²/m is under 0.01 eV. The first transition at that point whose mean Kane energy is 1 eV or more lies 0.13 eV higher.", "Some polarisation reaches 1 per μm at 5.37 eV, and at 5.69 eV all of them do, a spread of 0.31 eV. The first polarisation lies along b and the last perpendicular to the bc plane, 90° apart.", "Up to 12 eV, the mean ε₂, smoothed by 0.1 eV, has peaks of 5.0 at 8.5 eV and 5.3 at 9.8 eV.", "Spin–orbit coupling, which is left out, narrows the band gap by 0.07 eV, and may move the onsets by as much.", "The remaining notes are on the crystal's structure and ground state.", "The crystal's relaxation moved far from the starting structure."]}, "run_times": {"this_property": ["HSE06 single point with band energies (11 atoms, 18 k-points, bands at 4 k-points): 15 s on 16 vCPUs (AMD EPYC).", "r²SCAN+rVV10 single point with independent-particle optics (11 atoms, 48 k-points, 12-point k-mesh for the optics, 104 bands, k·p interpolation between the k-points): 73 s on 4 vCPUs (Intel Xeon).", "r²SCAN+rVV10 single point with independent-particle optics (11 atoms, 48 k-points, 1 k-point for the optics, 39 empty bands): 38 s on 4 vCPUs (Intel Xeon).", "Together these used 11 vCPU-minutes."]}}